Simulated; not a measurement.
{"formula": "Sc2ZnS", "space_group": "Cmcm", "property": "electric field gradients and quadrupole couplings", "method": {"name": "r²SCAN", "program": "dft", "known_error": "In our tests on 74 crystals, 83 quadrupole couplings of various elements lay typically 10% from the measured ones, and within 25% four times in five, though small ones can be far off."}, "notes": ["The gradients are for atoms at rest. Vzz is the tensor's principal value of largest size. A coupling is the size of eQVzz/h, for the isotope's tabulated quadrupole moment Q (Stone, IAEA, INDC(NDS)-0833, 2021). A site's number counts its element's sites in the structure's order."], "caution": "Some of these results are doubtful; see the notes after them.", "values": {"sites": {"Sc1": {"Vzz_1e21_V_per_m2": 0.19, "asymmetry": 0.17, "Vzz_axis": "along c", "isotope": "45Sc", "quadrupole_coupling_size_MHz": 0.998, "highest_NQR_line_MHz": 0.213}, "Sc2": {"Vzz_1e21_V_per_m2": -2.61, "asymmetry": 0.11, "Vzz_axis": "along b (towards a neighbouring S)", "isotope": "45Sc", "quadrupole_coupling_size_MHz": 13.9, "highest_NQR_line_MHz": 2.97}, "Zn": {"Vzz_1e21_V_per_m2": -4.07, "asymmetry": 0.59, "isotope": "67Zn", "quadrupole_coupling_size_MHz": 12.0, "highest_NQR_line_MHz": 3.4}, "S": {"Vzz_1e21_V_per_m2": -2.47, "asymmetry": 0.4, "isotope": "33S", "quadrupole_coupling_size_MHz": 4.15, "highest_NQR_line_MHz": 2.13}}}, "structure": {"cell": {"a": 3.701, "b": 20.879, "c": 3.826}, "sites": [["Sc", "4c", 0, 0.072, 0.25], ["Sc", "4c", 0, 0.3164, 0.25], ["Zn", "4c", 0, 0.4596, 0.25], ["S", "4c", 0, 0.1929, 0.25]], "relaxed_in": "r²SCAN", "starting_structure": "a calculated one from the Alexandria database"}, "ground_state": {"method": "r²SCAN", "program": "dft", "energy_above_hull_meV_per_atom": 21, "magnetic_order": "none"}, "notes_on_the_results": {"notes": ["At Sc1, a coarser mesh of k-points changes the gradient by 20%.", "At Zn and S, a coarser mesh of k-points may change the gradient by up to a quarter, or by 0.04 × 10²¹ V/m² where it is small."]}, "run_times": {"this_property": ["r²SCAN single point with electric field gradients, 2 runs (8 atoms): 13 s (1,512 k-points) and 18 s (2,750 k-points) on 16 vCPUs (AMD EPYC)."]}}